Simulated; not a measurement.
{"formula": "SrSnSe2", "space_group": "P4/mmm", "property": "relaxed structure and formation energy", "method": {"name": "r²SCAN+rVV10", "program": "dft", "known_error": "On compounds with a large volume per atom in our tests, it missed measured formation enthalpies by 0.06 eV per atom and volumes by 1.7% on average. Its competing phases and elements may have used any of our builds. Put on one zero, their energies agreed within 0.13 meV per atom in nine of ten, but about one magnetic run in fifty ended in another state."}, "notes": ["A learned potential took the relaxation's first steps, and DFT finished it. No distortion of lower symmetry was looked for, except any that an order of spins or orbitals brings, so the crystal may be unstable against one.", "The hull is built from a list of measured and predicted phases of these elements, in the same method. Most of those were relaxed by a learned potential and then loosely by DFT, which in a few left the potential's cell as it was.", "A label such as Se1 counts that element's sites, in the structure's order.", "The formation energy is relative to fcc Sr (ferromagnetic in r²SCAN+rVV10, unlike the real metal; the moments lower that metal by about 8 meV per Sr atom), grey Sn and trigonal Se.", "With spin–orbit coupling a gap in r²SCAN+rVV10 is usually too narrow, so it needn't be nearer the real one than the gap without."], "caution": "Some of these results are doubtful; see the notes after them.", "structure": {"cell": {"a": 4.33, "c": 6.123}, "sites": [["Sr", "1a", 0, 0, 0], ["Sn", "1d", 0.5, 0.5, 0.5], ["Se", "1b", 0, 0, 0.5], ["Se", "1c", 0.5, 0.5, 0]], "relaxed_in": "r²SCAN+rVV10", "before_relaxation": {"source": "a calculated one, made by putting other elements into a structure from the Materials Project or the Crystallography Open Database and relaxing it with the learned potential PET-OMat", "space_group": "P4/mmm", "cell": {"a": 4.378, "c": 6.197}, "sites": [["Sr", "1a", 0, 0, 0], ["Sn", "1d", 0.5, 0.5, 0.5], ["Se", "1b", 0, 0, 0.5], ["Se", "1c", 0.5, 0.5, 0]]}}, "values": {"formation_energy_eV_per_atom": -1.404, "energy_above_hull_meV_per_atom": 29, "cohesive_energy_eV_per_atom": 4.11, "band_gap_eV": 0.12, "gap_is_direct": true, "least_direct_gap_eV": 0.12, "density_g_per_cm3": 5.27, "volume_Å3_per_atom": 28.7, "magnetic_order": "none", "formation_energy_with_spin_orbit_eV_per_atom": -1.398, "band_gap_with_spin_orbit_eV": 0.0, "states_at_fermi_level_with_spin_orbit_per_eV_per_atom": 0.001, "dimensions_of_bonding": 3, "is_polar": false, "nearest_neighbours_Å": {"Sn–Se": 3.06, "Sr–Se": 3.06}, "neighbours": {"Sr": "6 Se at 3.06 Å [SrSe₆ octahedron]", "Sn": "6 Se at 3.06 Å [SnSe₆ octahedron]", "Se1": "2 Sr at 3.06 Å and 4 Sn at 3.06 Å", "Se2": "2 Sn at 3.06 Å and 4 Sr at 3.06 Å"}, "lowest_mixture_of_other_formulas": [{"formula": "SnSe", "space_group": "Pnma", "share_of_atoms": 0.5, "formation_energy_eV_per_atom": -0.478, "structure_is_from": "the Materials Project"}, {"formula": "SrSe", "space_group": "Fm-3m", "share_of_atoms": 0.5, "formation_energy_eV_per_atom": -2.388, "structure_is_from": "the Materials Project"}], "energy_above_that_mixture_meV_per_atom": 29}, "notes_on_the_results": {"notes": ["The values with spin–orbit coupling rest on a further run, with no atom moved. All the others leave it out. The states at the Fermi level that it has with the coupling are averaged over about 0.1 eV, and the mesh of k-points doesn't resolve so few.", "With a gap as narrow as this crystal's, r²SCAN+rVV10 can put the wrong valley lowest, as it does in Ge.", "Through its 6 Se, Sr shares edges with 4 Sr and 8 Sn, and corners with 6 Sr (Sr–Se–Sr 180°). Through its 6 Se, Sn shares edges with 8 Sr and 4 Sn, and corners with 6 Sn (Sn–Se–Sn 180°).", "Another structure of this formula, one from Alexandria in space group Cm, lies 11 meV per atom below the crystal. That structure has a formation energy of −1.415 eV per atom and 29.4 Å³ per atom, and is listed with 4 atoms in its primitive cell. On its own mesh of k-points, that structure's gap is 0.6 eV in r²SCAN+rVV10 (a full calculation, which looks between those k-points, may find it up to 1 eV narrower, or closed).", "No moments survive from a start with parallel spins.", "The band gap is direct, at R.", "With spin–orbit coupling any gap is at most 0.02 eV.", "In r²SCAN+rVV10, a gap as narrow as this crystal's is often half the real one, or less."]}, "run_times": {"relaxation_and_ground_state": ["The learned potential PET-MAD, first guess at the structure, which DFT may not use (4 atoms): 22 s on 4 vCPUs (Intel Xeon).", "r²SCAN+rVV10 single point, 2 runs (4 atoms): 4 s (96 k-points) and 5 s (72 k-points, spin-polarised) on 4 vCPUs (Intel Xeon 6975P-C).", "r²SCAN+rVV10 relaxation, 2 runs (4 atoms): 8 s (360 k-points, 3 steps) and 15 s (150 k-points, 5 steps) on 4 vCPUs.", "r²SCAN+rVV10 single point with band energies, 3 runs (4 atoms, 245 k-points): from 5 s (bands at 21 k-points) to 7 s (bands at 124 k-points) on 4 vCPUs, summing to 18 s.", "r²SCAN+rVV10+SOC single point with band energies (4 atoms, 96 k-points, bands at 11 k-points): 6 s on 4 vCPUs (AMD EPYC 9R05).", "r²SCAN+rVV10+SOC single point with density of states (4 atoms, 1,372 k-points): 40 s on 16 vCPUs (AMD EPYC).", "Together these used 16 vCPU-minutes."]}}